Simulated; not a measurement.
{"formula": "MgZnO2", "space_group": "Pmc2_1", "property": "a dopant's or impurity's charge states, levels and formation energy", "of": {"defect": "B on Zn's site"}, "series": ["Guests on Zn's site in MgZnO2 (Pmc2_1)", "B on Zn's site in different crystals"], "results": {"r²SCAN": {"method": {"name": "r²SCAN supercell at one k-point, searched from several starting structures in PBEsol, corrected for its size, and set against HSE06's band edges, with the energies of the states that are stable or nearly so from a larger supercell of 160 atoms", "program": "VASP 6.6.1 for the supercells and the alignment of the band edges, and our DFT code for the host's permittivities, gap in HSE06 and competing phases, with our own scripts for the search, the relaxations and the size correction", "known_error": "As it's run here, 16 levels of single donors were 0.12 eV from measured ones on average, or 39% of their mean depth. It gave no value for 4 more, which may be the harder ones. The tests of the method as it's run here weren't blind: the calculation, and our rules for which values count, were refined after results on those cases had been seen, though nothing was fitted to them. With earlier builds and no larger supercell, a blind test missed our pass mark on 20 donors, whose depths were 0.15 eV from measured ones on average (75% of the mean depth). Formation energies were checked only for 8 interstitial 3d metals in Si, and were 0.43 eV (16%) from measured ones on average, and mostly too low.", "formation_energies": "They are VASP's, all lowered by 0.02 eV, which is our DFT code's difference from it on single points at a charge of +1, each with its own elements. That is because VASP's PAW files here are lighter."}, "values": {"host_band_gap_in_HSE06_eV": 3.87, "stable_charges": [1, 0], "transition_levels": [{"charges": "+1/0", "rests_on": "a hydrogen-like model with r²SCAN's band mass", "above_valence_band_eV": 3.78, "below_conduction_band_eV": 0.08, "kind": "shallow donor"}], "formation_energy_with_fermi_level_at_valence_band_top_eV": {"+1": -1.55, "0": 2.23}, "formation_energy_with_fermi_level_in_mid_gap_eV": 0.38, "growth_for_these_energies": {"favours_the_defect": "most", "chemical_potentials_from_elements_at_0_K_eV": {"B": -2.01, "Zn": 0.0}, "in_equilibrium_with": ["the phases into which the crystal would decompose, in its place", "elemental Zn", "solid ZnO from the Materials Project", "solid Mg₃(BO₃)₂ from the Materials Project", "solid MgO from the Materials Project"]}}, "bader_charges": {"method": "Bader's partition of r²SCAN's density in our DFT code, on VASP's structures and spins, in units of e. They are usually much smaller than formal charges.", "by_the_cell's_charge": {"+1": {"guest": 2.4, "atom_that_it_replaces": 1.27, "nearest_neighbours": [{"element": "O", "count": 4, "mean_charge": -1.61, "in_the_perfect_crystal": -1.5}]}}}, "second_code": {"method": "Our DFT code repeated the stable states in r²SCAN as single points on VASP's structures and spins, with its own PAW files and its own energies of the elements. It then searched each for a lower electronic state, with the spin free and the atoms held. The structures, the band edges, any change in a larger supercell and any hydrogen-like estimate are taken from the first calculation, so those aren't checked.", "formation_energy_from_the_elements_in_mid_gap": {"VASP_eV": -1.61, "dft_eV": -1.63, "difference_as_percent": -1.1}, "search_by_charge": {"+1": "It found no state more than 0.05 eV lower."}}}, "HSE06": {"method": {"name": "HSE06 supercell at one k-point, with the atoms relaxed from where r²SCAN left them after a search in PBEsol, and corrected for its size, with r²SCAN's changes of energy in a larger supercell of 160 atoms", "program": "Our DFT code, after the semilocal runs in VASP 6.6.1, with our own scripts for the search, the relaxations and the size correction", "known_error": "As it's run here, 19 levels of single donors were 0.10 eV from measured ones on average, or 32% of their mean depth. It gave no value for 1 more, which may be the harder ones. The tests of the method as it's run here weren't blind: the calculation, and our rules for which values count, were refined after results on those cases had been seen, though nothing was fitted to them. With an earlier build of VASP, no larger supercell and the atoms held, a blind test missed our pass mark on 20 donors, whose depths were 0.13 eV from measured ones on average (59% of the mean depth)."}, "values": {"host_band_gap_eV": 3.87, "stable_charges": [1, 0], "transition_levels": [{"charges": "+1/0", "rests_on": "a hydrogen-like model with r²SCAN's band mass", "above_valence_band_eV": 3.78, "below_conduction_band_eV": 0.08, "kind": "shallow donor"}]}}, "DD-RSH-CAM": {"method": {"name": "DD-RSH-CAM supercell at one k-point, with the atoms relaxed from where r²SCAN left them after a search in PBEsol, and corrected for its size, with r²SCAN's changes of energy in a larger supercell of 160 atoms", "program": "Our DFT code, after the semilocal runs in VASP 6.6.1, with our own scripts for the search, the relaxations and the size correction", "known_error": "As it's run here, 20 levels of single donors were 0.15 eV from measured ones on average, or 50% of their mean depth, and mostly too deep. The tests of the method as it's run here weren't blind: the calculation, and our rules for which values count, were refined after results on those cases had been seen, though nothing was fitted to them. With an earlier build of VASP, no larger supercell and the atoms held, a blind test missed our pass mark on 17 donors, whose depths were 0.19 eV from measured ones on average (79% of the mean depth)."}, "values": {"host_band_gap_eV": 5.73, "stable_charges": [1, 0], "transition_levels": [{"charges": "+1/0", "rests_on": "a hydrogen-like model with r²SCAN's band mass", "above_valence_band_eV": 5.65, "below_conduction_band_eV": 0.08, "kind": "shallow donor"}]}}}, "agreement": "The functionals r²SCAN, HSE06 and DD-RSH-CAM agree that this defect can turn positive (a donor level), and that it is stable at a charge of +1 and 0. A level counts here however deep it is, and needn't dope the crystal. The one level that can be compared is (+1/0): r²SCAN, HSE06 and DD-RSH-CAM make it shallow by the same hydrogen-like model, and differ by 1% of the gap. These results aren't independent: the hybrids start from r²SCAN's structures and spins, or from each other's, and try no other charge, and r²SCAN takes HSE06's band edges.", "formation_energy_from_the_elements_in_mid_gap": {"about": "The guest comes from its element at 0 K, and any atom that it replaces returns to its own, so no compound limits their chemical potentials. The Fermi level is in the middle of HSE06's gap, and each method has its own lowest charge there. The elements have r²SCAN's structures and magnetic orders in each method, but for weak moments and moves worth under 0.05 eV, and any change that r²SCAN found in a larger supercell is added in each. Unless it's noted otherwise, the r²SCAN and rev-vdW-DF2 values are VASP's, shifted by our DFT code's difference from it on single points in r²SCAN. The HSE06 value comes from the same code and supercells as its levels, with no dispersion forces. The rev-vdW-DF2 value comes from single points in VASP on r²SCAN's structures and spins, at each charge within 0.5 eV of the lowest in r²SCAN. HSE06's and rev-vdW-DF2's formation energies haven't been checked against measurements.", "r²SCAN": {"program": "VASP, shifted towards our DFT code", "charge": 1, "energy_eV": -1.63}, "HSE06": {"program": "our DFT code", "charge": 1, "energy_eV": -1.76, "by_charge_with_fermi_level_at_valence_band_top_eV": {"+1": -3.69}}, "rev-vdW-DF2": {"program": "VASP, shifted towards our DFT code", "charge": 1, "energy_eV": -2.02}, "agreement": {"on_the_sign": "they agree", "spread_eV": 0.39, "spread_as_percent_of_the_mean_size": 22}}, "explaining_quantities": {"about": "These are for the first supercell, and the charges that came out stable, except those whose energy is only an estimate. Each functional relaxes from the last one's structure, and stops once it's predicted to gain under 8 meV more (16 in r²SCAN, after its first step), so distances may be a few hundredths of an Å off its own minimum, or still the last one's. One k-point can split bonds that should be equal, by as much as 6% for a soft centre in a narrow gap, and so a splitting of that size doesn't show a real distortion. A guest's move off its site may be false too. Orbitals are Kohn–Sham ones at the supercell's one k-point, which misses the band edges, and count from that functional's own valence-band top with no correction for the cell's charge, so they aren't transition levels. The nearest atoms needn't all be bonded.", "host_band_edges_on_r²SCAN's_structure_with_the_mean_potentials_aligned": {"r²SCAN": {"valence_band_top_eV": 0.0, "conduction_band_bottom_eV": 2.66}, "HSE06": {"valence_band_top_eV": -0.92, "conduction_band_bottom_eV": 2.95}}, "host_static_permittivity_in_r²SCAN_principal_values": [6.5, 6.9, 7.7], "r²SCAN": {"moments_and_shares": "within VASP's atomic spheres", "nearest_atoms_of_the_replaced_atom_Å": {"O": [1.97, 1.98, 1.98, 1.99]}, "by_charge": {"+1": {"no_atom_moved_in_this_functional": true, "nearest_atoms_Å": {"O": [1.54, 1.54, 1.55, 1.55]}, "guest_off_its_site_Å": 0.04, "largest_move_of_a_host_atom_Å": 0.45, "the_cell's_moment_μB": 0, "highest_filled_orbital": {"eV": -0.06, "percent_on_the_guest": 0}, "lowest_empty_orbital": {"eV": 3.39, "percent_on_the_guest": 1}}}}, "HSE06": {"moments_and_shares": "Hirshfeld's and Voronoi's, in our DFT code", "nearest_atoms_of_the_replaced_atom_Å": {"O": [1.97, 1.98, 1.98, 1.99]}, "by_charge": {"+1": {"nearest_atoms_Å": {"O": [1.53, 1.53, 1.55, 1.55]}, "guest_off_its_site_Å": 0.02, "largest_move_of_a_host_atom_Å": 0.44, "the_cell's_moment_μB": 0, "highest_filled_orbital": {"eV": -0.05, "percent_on_the_guest": 0}, "lowest_empty_orbital": {"eV": 4.63, "percent_on_the_guest": 0}}}}, "DD-RSH-CAM": {"moments_and_shares": "Hirshfeld's and Voronoi's, in our DFT code", "nearest_atoms_of_the_replaced_atom_Å": {"O": [1.98, 1.98, 1.98, 1.99]}, "by_charge": {"+1": {"nearest_atoms_Å": {"O": [1.53, 1.53, 1.54, 1.54]}, "guest_off_its_site_Å": 0.03, "largest_move_of_a_host_atom_Å": 0.46, "the_cell's_moment_μB": 0, "highest_filled_orbital": {"eV": -0.06, "percent_on_the_guest": 0}, "lowest_empty_orbital": {"eV": 6.52, "percent_on_the_guest": 0}}}}}, "structure": {"host": {"relaxed_in": "r²SCAN", "relaxed_by": "our DFT code", "cell": {"a": 3.265, "b": 5.614, "c": 5.153}, "sites": [["Mg", "2a", 0, 0.1706, 0], ["Zn", "2b", 0.5, 0.333, 0.5002], ["O", "2a", 0, 0.1638, 0.6163], ["O", "2b", 0.5, 0.3324, 0.1146]], "starting_structure": "an ordered model of a disordered alloy, made by putting other elements into a structure from the Materials Project or the Crystallography Open Database and relaxing it with the learned potential PET-OMat"}, "defect_in_r²SCAN": {"supercell_vectors_Å": [[-6.529, 5.614, 5.153], [-6.529, 5.614, -5.153], [-6.529, -5.614, 5.153]], "the_16_nearest_atoms_from_the_guest_by_charge_Å": {"+1": [["O", 0.0, 0.0, -1.54], ["O", 0.0, 1.46, 0.49], ["O", -1.26, -0.75, 0.51], ["O", 1.26, -0.75, 0.52], ["Mg", 1.61, -0.88, -2.44], ["Mg", -1.61, -0.89, -2.44], ["Zn", 0.0, 1.87, -2.47], ["Mg", 1.58, -0.86, 2.57], ["Mg", -1.59, -0.86, 2.57], ["Mg", 1.61, 2.69, 0.05], ["Mg", -1.62, 2.69, 0.05], ["Zn", 0.0, 1.82, 2.59], ["Mg", 1.57, -2.77, 0.05], ["Mg", -1.57, -2.77, 0.05], ["Zn", 3.24, 0.03, 0.03], ["Zn", -3.24, 0.03, 0.03]]}}}, "notes": {"on all the methods": ["Charges from +1 to −1 were calculated, in a supercell of 64 atoms whose images lie 10.0 Å apart. There, at one mean-value k-point, away from Γ, VASP relaxed 18 defect structures with PBEsol, and then, with r²SCAN, the best at each charge that the defect held. A relaxation stops, often at its first step in the second functional, once it is predicted to gain under 4 meV more in the first or 8 meV in the second (16 after its first step), and that gain is counted. One that runs out of steps may have up to 50 meV left. The size correction (after Kumagai and Oba) uses a static permittivity of 6.5 to 7.7 by axis. Of the structures in PBEsol, 4 began from random distortions, at a charge of +1. Where PBEsol left other forms near the best there, the lowest few were relaxed in r²SCAN too. Last, one in PBEsol began from the best structure of a nearby charge. That stage found no clearly lower state that is counted.", "At a charge of −1 the extra electrons spread widely from each of the search's usual starting structures that settled in PBEsol, whose conduction band lies too low. So four distorted starting structures were relaxed again at a k-point where that band lies 1.02 eV higher. The lowest structure that kept those electrons localised was relaxed in r²SCAN at the usual k-point, and kept them there too.", "Only the nearest neighbours are listed, so longer bonds may be left out.", "Every value leaves out spin–orbit coupling, which in r²SCAN hardly changes the host's gap.", "The host was relaxed with its symmetry kept. On a coarser k-mesh that both codes took, VASP's gap with the supercell's PAW files differs from our DFT code's in HSE06 by −0.040 eV (−1.0%), and in DD-RSH-CAM by −0.059 eV (−1.0%). The conduction-band bottom is set by our DFT code's gap, so depths below it from VASP's cells would change by as much against VASP's own.", "DD-RSH-CAM's share of exact exchange comes from the electronic permittivity in r²SCAN, and wasn't made self-consistent. Fitted to the screening in the random-phase approximation on r²SCAN's bands, its inverse range is 1.39 Å⁻¹.", "The search can still miss a lower structure. In 91 settled defects of a random sample, twelve further random starting structures at each charge that they held lowered the least energy at some Fermi level by over 0.1 eV in 11, in r²SCAN's first supercell. The median of those falls was 0.4 eV (17% of the gap), and the largest 1.9 eV. Counting unstable charges too, 27 of 424 states fell by over 0.1 eV. This record's values include no such further random structures.", "To scale any error here, 0.1 eV is 2.6% of this crystal's gap in HSE06. The tests and other runs of ours that the methods' notes cite mostly used earlier builds of the programs."], "on r²SCAN": ["Aligned by the mean electrostatic potential, HSE06's valence-band top lies 0.92 eV below r²SCAN's, and its conduction-band bottom 0.29 eV above r²SCAN's, whose gap is 2.66 eV with the supercell's settings. Unless it is said below, a deep level stays put while those edges move, so its depth changes by that edge's shift.", "With r²SCAN, VASP also relaxed the states that are stable or nearly so in a larger supercell, of 160 atoms whose images lie 13.1 Å apart, and corrected them likewise. That changed their energies by 0.00 eV at +1. The results include those changes, while the structures are the first cell's. Any other charge takes the change of the nearest one that was repeated. Counting from the valence-band top, the first cell alone gave (+1/0) shallow, about 0.084 eV from the conduction-band bottom by a hydrogen-like model.", "The level (+1/0) is shallow: no deeper state of its electron was found by a search that began in PBEsol, and a hydrogen-like model with a calculated band mass of 0.3 free-electron masses binds it by roughly 0.084 eV.", "At a charge of +1, it has 4 O at 1.55 Å, where Zn had 4 O at 1.98 Å.", "These energies put the crystal 51 meV per atom above its competing phases of other formulas, so it is taken as level with them, which narrows the chemical potentials' range or fixes them.", "With the Fermi level at the valence-band top, the formation energy is 8.51 eV at a charge of −1. By these runs that charge is never stable, and in a larger cell the defect may not keep it.", "O₂ is taken as no richer than at 1000 K and 1 bar, and all else is at 0 K. With the Fermi level less than 1.55 eV above the valence-band top its energy is below zero, so it would form until it had pushed the Fermi level back. No growth is in equilibrium with so unstable a crystal. ", "HSE06 often makes so wide a gap too narrow, by a few tenths of an eV or, in the widest, by over 2 eV, so levels may lie further from one edge or both than is given, and one just inside the true gap may be missed. The edges' error also passes into the formation energies of charged states, and of those with a shallow or localised carrier.", "The chemical potentials rest on energies at 0 K in r²SCAN, by our DFT code, of the elements, the host and any competing phases, each relaxed within its symmetry and searched for lower magnetic states in small cells. Those phases were picked from lists of known and predicted crystals by earlier calculations and learned potentials' estimates, so one may have been missed. Unmeasured cells that seem to be only the host with a little of the guest weren't counted."], "on HSE06": ["Our DFT code then relaxed the perfect cell and three of the defect's structures in HSE06, on the same lattice. The perfect cell's atoms moved by up to 0.01 Å, which gained 0.01 eV, and the defect's structures were given the same moves beforehand. The valence-band top and the gap of 3.87 eV are HSE06's by our DFT code for the crystal's own cell, whose atoms were relaxed likewise, but on a k-mesh and with its symmetry kept. That hardly changed the gap.", "At each structure's end our DFT code searched for a lower electronic state, with the net spin free. The atoms were held in that search, so it can miss a state that is lower only once they have moved. For the states that count it found none more than 0.03 eV lower.", "With r²SCAN, VASP also relaxed the states that are stable or nearly so in a larger supercell, of 160 atoms whose images lie 13.1 Å apart, and corrected them likewise. That changed their energies by 0.00 eV at +1. HSE06 wasn't run in that cell, and its energies at those charges are given the same changes. Any other charge takes the change of the nearest one that was repeated.", "As the Fermi level rises through the gap, the defect's charge goes from +1 to 0. (+1/0) is shallow: no deeper state of its electron was found, and a hydrogen-like model with a calculated band mass of 0.3 free-electron masses binds it by roughly 0.084 eV. No negative state was found to be stable in the gap.", "Counting from the valence-band top, the study from r²SCAN's energies, in the same gap, has (+1/0) shallow, about 0.084 eV from the conduction-band bottom by a hydrogen-like model.", "At a charge of +1, it has 4 O at 1.54 Å, where Zn had 4 O at 1.98 Å.", "In HSE06 some of the charge is in a band at a charge of 0, so that state is left out.", "The defect's own relaxation in HSE06 gained 0.01 eV at +1 and 0.03 eV at −1.", "These further numbers aren't settled. A state at a charge of 0 isn't counted, since some of the charge is in a band. If it is counted, then by HSE06's own states, at +1, 0 and −1, (+1/0) lies 0.36 eV inside the conduction band. The energy of so spread an electron depends on the cell. At its one k-point, the perfect crystal's lowest empty level lies 0.88 eV above the conduction-band bottom, and the electron gains up to 0.17 eV by exchange with itself.", "A shallow level's depth isn't the hybrid's own, since the model takes the mass and permittivity that the study in r²SCAN used. HSE06 often makes so wide a gap too narrow, by a few tenths of an eV or, in the widest, by over 2 eV, so levels may lie further from one edge or both than is given, and one just inside the true gap may be missed."], "on DD-RSH-CAM": ["Our DFT code then relaxed the perfect cell and three of the defect's structures in DD-RSH-CAM, on the same lattice. The perfect cell's atoms moved by up to 0.01 Å, which gained 0.01 eV, and the defect's structures were given the same moves beforehand. The valence-band top and the gap of 5.73 eV are DD-RSH-CAM's by our DFT code for the crystal's own cell, whose atoms were relaxed likewise, but on a k-mesh and with its symmetry kept. That widened the gap by 0.01 eV. DD-RSH-CAM's share of exact exchange falls from 100% at short range to 30% at long range, which is the inverse of the crystal's electronic permittivity, and is half way between at 0.3 Å.", "At each structure's end our DFT code searched for a lower electronic state, with the net spin free. The atoms were held in that search, so it can miss a state that is lower only once they have moved. For the states that count it found none more than 0.03 eV lower.", "With r²SCAN, VASP also relaxed the states that are stable or nearly so in a larger supercell, of 160 atoms whose images lie 13.1 Å apart, and corrected them likewise. That changed their energies by 0.00 eV at +1. DD-RSH-CAM wasn't run in that cell, and its energies at those charges are given the same changes. Any other charge takes the change of the nearest one that was repeated.", "As the Fermi level rises through the gap, the defect's charge goes from +1 to 0. (+1/0) is shallow: no deeper state of its electron was found, and a hydrogen-like model with a calculated band mass of 0.3 free-electron masses binds it by roughly 0.084 eV. No negative state was found to be stable in the gap.", "Counting from the valence-band top, the study from r²SCAN's energies, in HSE06's gap of 3.9 eV, has (+1/0) shallow, about 0.084 eV from the conduction-band bottom by a hydrogen-like model.", "At a charge of +1, it has 4 O at 1.53 Å, where Zn had 4 O at 1.98 Å.", "In DD-RSH-CAM some of the charge is in a band at a charge of 0 and −1, so those are left out.", "The defect's own relaxation in DD-RSH-CAM gained 0.04 eV at +1.", "These further numbers aren't settled. A state at a charge of 0 isn't counted, since some of the charge is in a band. If it is counted, then by DD-RSH-CAM's own states, at +1, 0 and −1, (+1/0) lies 0.04 eV below the conduction-band bottom. The energy of so spread an electron depends on the cell. At its one k-point, the perfect crystal's lowest empty level lies 0.90 eV above the conduction-band bottom, and the electron gains up to 0.57 eV by exchange with itself.", "A shallow level's depth isn't the hybrid's own, since the model takes the mass and permittivity that the study in r²SCAN used. In our tests on oxides of Zn, Cd or main-group metals, DD-RSH-CAM's gap was usually wider than the measured one, in nine of them by 0.7 eV on average. So this gap may be too wide, and levels may lie nearer one edge or both than is given."]}, "run_times": ["HSE06 single point, with a search for lower states, in our DFT code (64 atoms): 159 s on 8 vCPUs (AMD EPYC).", "HSE06 relaxation, with a search for lower states, in our DFT code, 4 runs (64 atoms): 133 to 737 s each on 8 vCPUs (AMD EPYC, Intel Xeon).", "HSE06 band edges of the host in our DFT code (8 atoms): 12 s on 16 vCPUs (AMD EPYC).", "HSE06 relaxation of the host's own cell in our DFT code (8 atoms): 16 s on 8 vCPUs (AMD EPYC).", "HSE06 band edges of the host in our DFT code (8 atoms): 24 s on 8 vCPUs (AMD EPYC).", "DD-RSH-CAM single point, with a search for lower states, in our DFT code (64 atoms): 240 s on 8 vCPUs (AMD EPYC).", "DD-RSH-CAM relaxation, with a search for lower states, in our DFT code, 4 runs (64 atoms): 191 to 3,541 s each on 8 vCPUs (AMD EPYC, Intel Xeon).", "DD-RSH-CAM band edges of the host in our DFT code (8 atoms): 14 s on 16 vCPUs (AMD EPYC).", "DD-RSH-CAM relaxation of the host's own cell in our DFT code (8 atoms): 81 s on 8 vCPUs (Intel Xeon).", "DD-RSH-CAM band edges of the host in our DFT code (8 atoms): 54 s on 8 vCPUs (Intel Xeon).", "HSE06 single point of a reference in our DFT code, 2 runs (2 to 12 atoms): 20 to 28 s each on 8 vCPUs (AMD EPYC).", "r²SCAN single point, with a search for lower states, in our DFT code, 2 runs (64 atoms): 29 to 38 s each on 8 vCPUs (AMD EPYC).", "r²SCAN single point of a reference in our DFT code, 2 runs (2 to 12 atoms): 4 to 6 s each on 8 vCPUs (AMD EPYC)."]}